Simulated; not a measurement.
{"series": "A molecule breaks one of a surface atom's bonds (the etchant: F₂; the proton's relay: none; the surface: Si(100)-(2×1), with one H on each dimer atom; the site: 1; the bond: to *SiH (a dimer bond); the atom's end groups: H; the atom's bonds to the solid: 3)", "what_changes": "the strain, in %", "about": "These values are gathered from the members' own records, and the series may have further members that aren't given here. A pair of members is compared in the methods that have both. The methods disagree on it if two put it in opposite orders, each by more than any stated margin, and it's otherwise too close to tell if one is within that margin. Signs are counted likewise. A percentage is null where the mean size is within the margin. Agreement between methods doesn't show that they're right.", "quantities": [{"quantity": "the reaction energy, in eV", "methods_and_checks": [{"for": ["-2"], "about": "Plane-wave PAW DFT on slabs in VASP 6.6.1, with no zero-point terms. A learned potential proposed the structures, r²SCAN+rVV10 converged them, and any other method is a single point on those. Where 17 saddles from the same search were set against experiments, mostly for small molecules on silicon and metals, r²SCAN+rVV10's energy from the gas was off by 0.38 eV on average (70% of their mean size), and too low in 16. Against seven measured activation energies of eliminations from silanes, halodisilanes and germanes in the gas, r²SCAN+rVV10 with zero-point terms was off by 0.18 eV on average (8%), and missed our mark on the changes between like reactions (0.28 eV off, or about 100% of their mean size). On those molecules ωB97M-V (7%) and CCSD(T) (5%) met our marks. The highest step of one atom's removal didn't predict the measured activation energies of eight whole etches of Si and SiO₂, and missed our mark. Three of those, all by halogens or their atoms, had a stage for which no path to a stable product was found, and the other five were off by 0.8 eV on average (about 80%). These checks, and any counts of repeated searches, are from calculations in our DFT code, another code. The quickest 26 of 28 steps that were searched afresh in both codes had the same sort of outcome, though in one a search found only a part of the path. Their r²SCAN+rVV10 barriers and other energies differed by a mean 0.018 eV (under 2%), and by at most 0.05 eV but for two reaction energies (0.13 and 0.28 eV), whose searches probably found different products. The other 2 weren't compared. RPBE has no dispersion term, so can put a state that dispersion binds, as it does a large adsorbed molecule, far too high. The methods' agreement is therefore also counted without it. A value “on a cluster” is a hybrid's on the slab, corrected to the named method on a cluster that is cut from it, and so isn't independent of that hybrid's."}, {"for": ["2"], "about": "Plane-wave PAW DFT on slabs in VASP 6.6.1, with no zero-point terms. A learned potential proposed the structures, r²SCAN+rVV10 converged them, and any other method is a single point on those. Where 17 saddles from the same search were set against experiments, mostly for small molecules on silicon and metals, r²SCAN+rVV10's energy from the gas was off by 0.38 eV on average (70% of their mean size), and too low in 16. Against seven measured activation energies of eliminations from silanes, halodisilanes and germanes in the gas, r²SCAN+rVV10 with zero-point terms was off by 0.18 eV on average (8%), and missed our mark on the changes between like reactions (0.28 eV off, or about 100% of their mean size). On those molecules ωB97M-V (7%) and CCSD(T) (5%) met our marks. The highest step of one atom's removal didn't predict the measured activation energies of eight whole etches of Si and SiO₂, and missed our mark. Three of those, all by halogens or their atoms, had a stage for which no path to a stable product was found, and the other five were off by 0.8 eV on average (about 80%). These checks, and any counts of repeated searches, are from calculations in our DFT code, another code. The quickest 26 of 28 steps that were searched afresh in both codes had the same sort of outcome, though in one a search found only a part of the path. Their r²SCAN+rVV10 barriers and other energies differed by a mean 0.018 eV (under 2%), and by at most 0.05 eV but for two reaction energies (0.13 and 0.28 eV), whose searches probably found different products. The other 2 weren't compared. RPBE has no dispersion term, so can put a state that dispersion binds, as it does a large adsorbed molecule, far too high. The methods' agreement is therefore also counted without it."}], "members": [{"member": "-2", "note": "Its own record lists a doubt. A search for the etchant's first reaction there has a record of its own. It's to the lowest product found. The path's own is -7.80 eV in r²SCAN+rVV10.", "r²SCAN+rVV10": -7.87, "HSE06-D3(BJ)": -7.69, "rev-vdW-DF2": -7.47, "RPBE": -6.9}, {"member": "2", "note": "Its own record lists a doubt. A search for the etchant's first reaction there has a record of its own. It's to the lowest product found. The first search's product gives -7.92 eV in r²SCAN+rVV10.", "r²SCAN+rVV10": -8.01, "HSE06-D3(BJ)": -7.82, "rev-vdW-DF2": -7.61, "RPBE": -7.07}], "agreement": {"margin": 0.03, "all methods but RPBE": {"on_each_member's_sign": {"agree": 2, "disagree": 0}, "on_each_pair's_order": {"agree": 1, "disagree": 0}}, "all methods": {"on_each_member's_sign": {"agree": 2, "disagree": 0}, "on_each_pair's_order": {"agree": 1, "disagree": 0}}, "HSE06-D3(BJ) against r²SCAN+rVV10": {"on_each_member's_sign": {"agree": 2, "disagree": 0}, "on_each_pair's_order": {"agree": 1, "disagree": 0}, "mean_difference": 0.185, "mean_absolute_difference_as_percent_of_the_mean_size": 2.3, "mean_absolute_difference_in_changes_between_members_as_percent_of_their_mean_size": 7.1}, "rev-vdW-DF2 against r²SCAN+rVV10": {"on_each_member's_sign": {"agree": 2, "disagree": 0}, "on_each_pair's_order": {"agree": 1, "disagree": 0}, "mean_difference": 0.4, "mean_absolute_difference_as_percent_of_the_mean_size": 5.0, "mean_absolute_difference_in_changes_between_members_as_percent_of_their_mean_size": 0.0}, "RPBE against r²SCAN+rVV10": {"on_each_member's_sign": {"agree": 2, "disagree": 0}, "on_each_pair's_order": {"agree": 1, "disagree": 0}, "mean_difference": 0.955, "mean_absolute_difference_as_percent_of_the_mean_size": 12.0, "mean_absolute_difference_in_changes_between_members_as_percent_of_their_mean_size": 21.4}}}]}